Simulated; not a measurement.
{"subject": "Segregation of Si in place of Mo to the (211) twin boundary of MoSi2 (C11b)", "series": ["Guests in place of Mo at the (211) twin boundary of MoSi2 (C11b), in which the guest changes", "Si in place of Mo at the grain boundaries of MoSi2 (C11b), in which the boundary changes"], "method": "Plane-wave PAW r²SCAN, at a cutoff of 450 eV, with no spin–orbit coupling, zero-point energy or entropy. The periodic cell has 162 sites and one guest for every 0.85 nm² of the boundary, 8.4 Å from its images. Its size is fixed, and its second boundary, whose atoms are held, is 12.9 Å away. The learned potential PET-MAD proposed forms at the boundary from 29 starts. r²SCAN relaxed 3 of those forms, mostly the likeliest to be lowest. The perfect crystal, in a cell of 81 sites, was searched likewise. A guest beside a vacancy wasn't tried, and a large one may lie lower there. Relaxations ran to 0.015 eV/Å, looser than the program's default, on 4 k-points with a Gaussian smearing of 0.25 eV. Each energy is a single point on 27 k-points, at a smearing of 0.15 eV, with a search for lower electronic states, extrapolated to no smearing. In those the program solves a few k-points and interpolates to the rest, which isn't its default, and the search's trials take a coarser mesh. The other cells' meshes are about as dense. The other methods are such single points on r²SCAN's lowest structures, scaled to their own volume of MoSi2: PBEsol (300 eV, lengths × 0.9978) and RPBE (300 eV, lengths × 1.0101). Neighbours are an element's atoms up to 1.25 times as far as its nearest. A segregation energy is a form's energy less that of the guest's lowest form in the perfect crystal, so a negative one means that the boundary binds it. The perfect crystal's lowest form was also relaxed in r²SCAN in a cell of 432 sites. That changes its lowest energy by -0.42 eV in r²SCAN, -0.34 eV in PBEsol and -0.31 eV in RPBE, and the segregation energies count from there. Whether the guest would dissolve or precipitate isn't tested.", "known_errors": "In our tests on 6 cases in conducting compounds, twice the area moved the lowest segregation energy by 0.03 eV on average (3% of the mean size, and at most 0.05 eV), and the change in the work of separation by 0.02 eV on average (2% of the mean size, and at most 0.03 eV). Harder searches on other potentials found a form over 0.05 eV lower, in the bulk or at the boundary, in 1 of 20 random cases, and on the faces in 1 of 20. The wider cells were of NiAl, RuAl and TiN, the searches were in those, ZrN and TaN, and neither had a silicide or an antisite. In MoSi2 and WSi2 a defect's energy can converge slowly with the cell's size. So a weak binding's sign may differ at a lower coverage. ", "lab_check": "Too few measurements could be compared to pass or fail our segregation energies in conducting compounds. Against the only one, a loosely measured free energy in NiAl, r²SCAN bound the guest too strongly, by 438% of the measured size.", "clean_boundary": {"method": "r²SCAN", "crystal": "C11b", "disorientation_deg": 42.11, "energy_J_m2": 1.551, "excess_volume_A": 0.22, "work_of_separation_J_m2": 3.24, "roomiest_hole_radius_A": 2.23, "roomiest_hole_radius_in_the_bulk_A": 1.73, "repeat_in_coincidence_cells": 1, "found_by": "A search of 886 trials on interatomic potentials, ranked by the learned PET-MAD, varied the grains' slide, the boundary's number of atoms and its repeat, at the crystal's composition. r²SCAN relaxed the lowest candidates, and this is the lowest of those that ended soundly, or the simplest that ties with it."}, "in_the_perfect_crystal": [{"form": "in place of Mo", "r²SCAN": {"site_without_the_guest": {"neighbours": "10 Si at a mean 2.60 Å and 4 Mo at a mean 3.20 Å", "Voronoi_volume_A3": 13.3}, "guest_off_that_site_A": 0.4, "guest_to_neighbours_A": {"Si": [2.43, 2.43, 2.64, 2.64, 2.68, 2.68, 2.68, 2.69, 2.97, 2.97], "Mo": [2.92, 2.92, 3.54, 3.54]}, "guest_Voronoi_volume_A3": 13.9, "largest_move_of_the_host_A": 0.17, "guest_Bader_charge_e": 0.02}}], "at_the_boundary": [{"form": "in place of Mo, 1.1 Å from the plane", "such_places_per_nm2": 7.03, "r²SCAN": {"site_without_the_guest": {"neighbours": "9 Si at a mean 2.59 Å and 4 Mo at a mean 3.20 Å", "Voronoi_volume_A3": 14.0}, "guest_off_that_site_A": 1.01, "guest_to_neighbours_A": {"Si": [2.33, 2.47, 2.48, 2.65, 2.69], "Mo": [2.73, 2.79]}, "guest_Voronoi_volume_A3": 15.6, "largest_move_of_the_host_A": 0.72, "guest_Bader_charge_e": 0.01, "segregation_energy_eV": -2.23}}, {"form": "in place of Mo, 0.4 Å from the plane (the roomiest site)", "such_places_per_nm2": 3.51, "r²SCAN": {"site_without_the_guest": {"neighbours": "10 Si at a mean 2.65 Å and 4 Mo at a mean 3.29 Å", "Voronoi_volume_A3": 14.4}, "guest_off_that_site_A": 0.67, "guest_to_neighbours_A": {"Si": [2.4, 2.41, 2.46, 2.54, 2.59, 2.59, 2.74], "Mo": [2.68]}, "guest_Voronoi_volume_A3": 14.4, "largest_move_of_the_host_A": 0.39, "guest_Bader_charge_e": -0.05, "segregation_energy_eV": -1.46}}, {"form": "in place of Mo, 2.9 Å from the plane (the tightest site)", "such_places_per_nm2": 7.03, "r²SCAN": {"site_without_the_guest": {"neighbours": "9 Si at a mean 2.59 Å and 4 Mo at a mean 3.21 Å", "Voronoi_volume_A3": 13.7}, "guest_to_neighbours_A": {"Si": [2.49, 2.52, 2.61, 2.62, 2.64, 2.72, 2.73, 2.73, 2.77], "Mo": [2.91, 2.97, 3.4, 3.55]}, "guest_Voronoi_volume_A3": 14.5, "largest_move_of_the_host_A": 0.18, "guest_Bader_charge_e": -0.06, "segregation_energy_eV": -0.82}}], "lowest_form": {"segregation_energy_eV": {"r²SCAN": -2.23, "PBEsol": -2.05, "RPBE": -2.08}, "agreement": "The methods agree on the sign. In r²SCAN, PBEsol and RPBE the boundary binds the guest. They span 0.18 eV, or 8% of the largest."}, "cohesion": {"method": "The cell is parted at the weakest cut that was found for the clean boundary (others may be as weak) by 13 Å of vacuum, with a dipole correction, and relaxed. The change in the work of separation is the guest's energy on the faces less that in its lowest form at the boundary (Rice and Wang's measure), so a positive one strengthens it and a negative one embrittles it. This is ideal brittle parting, with no plasticity, and it matters only as far as the guest gathers there. r²SCAN relaxed 3 of the potential's forms on the faces.", "lab_check": "Too few measurements could be compared to pass or fail our changes to cohesion in conducting compounds. r²SCAN had the right sign for 0 of 2 guests that mechanical tests find to strengthen NiAl's boundaries, or for 2 of 2 with the guest left where the cut finds it. No other compound was checked.", "with_the_guest_in_its_lowest_form_on_or_just_under_either_face": {"form": "in the outermost plane of a face that ends in Mo and Si, with one Mo site left empty 1.7 Å away", "r²SCAN": {"site_without_the_guest": {"neighbours": "7 Si at a mean 2.55 Å and 2 Mo at a mean 3.15 Å"}, "guest_off_that_site_A": 1.66, "guest_to_neighbours_A": {"Si": [2.32, 2.33, 2.53], "Mo": [2.53]}, "largest_move_of_the_host_A": 0.25, "guest_Bader_charge_e": -0.18, "change_in_work_function_eV": -0.02, "segregation_energy_eV": -4.54}, "change_in_work_of_separation_eV_per_guest": {"r²SCAN": -2.31, "PBEsol": -2.18, "RPBE": -2.02}, "at_this_coverage": {"r²SCAN": {"J_m2": -0.43, "percent_of_the_clean_work": -13.4}}, "agreement": "The methods agree on the sign. In r²SCAN, PBEsol and RPBE it lowers the work of separation of the boundary. They span 0.29 eV, or 13% of the largest."}, "with_the_guest_left_where_that_cut_finds_it": "the same form"}, "structure": {"about": "The lowest form at the boundary, relaxed in r²SCAN, in Å, from the guest outwards. The boundary is normal to z.", "cell": [[9.307, 3.974, 0.0], [-2.864, 7.948, 0.0], [0.0, 0.0, 25.791]], "atoms": "Si 0.00 0.00 0.00; Si 1.30 -0.89 1.72; Si -0.77 -2.35 -0.08; Si 1.65 1.86 -0.07; Si -1.72 1.83 0.85; Si -0.09 -1.30 -2.36; Mo 2.02 0.11 -1.82; Mo -0.85 0.31 2.64; Si -0.10 1.22 -2.83; Si 1.28 1.72 2.25; Si -2.96 -1.00 -0.92; Si -0.82 3.02 -0.93; Si -0.85 -2.28 2.30; Si 2.04 -2.46 -1.32; Si -2.97 1.49 -1.35; Mo 3.49 0.49 1.12; Mo 1.30 -3.48 1.12; Mo -2.23 -0.16 -3.24; Mo -3.81 0.54 1.10; Si 3.32 -2.03 1.06; Si 2.09 2.68 -2.35; Si -0.86 2.88 3.03; Mo -0.07 -3.84 -1.89; Si -2.99 -1.05 3.09; Si 4.23 -1.03 -0.90; Mo 2.03 0.05 3.99; Si -2.25 -2.73 -2.77; Si -3.91 -1.96 1.08; Mo 1.38 4.30 -0.49; Si 4.22 1.52 -1.34; Mo -2.93 -3.63 -0.49; Mo 0.63 -0.42 -4.67; Si -0.11 -1.34 4.54; Si 3.22 3.29 1.23; Si 2.02 -2.54 3.58; Si -3.01 1.48 3.49; Si 2.78 -1.57 -3.73; Si -1.09 -4.70 1.22; Mo -0.09 3.80 -3.22; Si -2.25 2.40 -3.74; Si -0.13 1.21 4.94; Si 2.77 0.97 -4.18; Si 0.62 -3.00 -4.18; Mo 1.31 4.28 2.68; Si 4.21 -1.08 3.11; Mo -5.09 0.11 -1.89; Mo -3.00 -3.65 2.67; Si 0.63 2.16 -5.13; Mo -0.10 -3.91 4.02; Si 2.05 2.64 4.51; Si 4.15 1.48 3.54; Si -1.51 -1.82 -5.13; Si -1.52 0.72 -5.61; Mo 4.90 -0.16 -3.23; Mo -2.26 -0.19 5.42; Si -4.39 -1.57 -3.74; Si -5.76 1.74 -0.14; Si -2.27 -2.77 4.94; Si -4.40 0.97 -4.17; Si -2.19 -5.27 -2.33; Si 2.06 5.21 -2.77; Mo 2.77 3.55 -4.67; Si -5.82 1.72 2.32; Mo -5.12 0.07 4.03; Mo -1.53 -4.40 -4.66; Mo -0.11 3.77 5.42; Si 2.76 -1.60 5.92; Si -2.26 2.38 5.90; Mo 0.61 -0.45 6.83; Si 2.76 0.94 6.37; Mo 3.49 -0.69 -6.05; Si 1.35 -2.08 -6.57; Mo -1.52 3.30 -6.05; Si 0.60 -3.04 6.35; Mo -3.66 -0.68 -6.04; Si 1.34 0.46 -6.99; Mo 4.89 -0.18 5.43; Si -2.24 -5.30 4.52; Si 0.63 4.69 -5.60; Si 2.03 5.18 4.95; Si -3.67 -3.26 -5.60; Si -4.40 -1.59 5.92; Mo -0.81 -0.95 -7.48; Si 0.61 2.13 7.31; Si 3.50 1.90 -6.56; Si -1.54 -1.84 7.31; Si -3.66 1.90 -6.56; Si -4.41 0.94 6.35; Si 5.64 -1.82 -5.13; Si -0.81 -3.52 -6.99; Si -1.54 0.69 7.77; Mo 2.75 3.52 6.84; Si -0.80 1.63 -7.97; Mo 1.34 3.02 -7.48; Mo -1.54 -4.42 6.83; Si -2.95 -2.35 -7.97; Si -2.98 0.18 -8.39; Mo 3.48 -0.71 8.23; Si 3.48 4.43 -6.98; Mo -1.54 3.27 8.23; Mo -3.68 -0.70 8.23; Si 0.61 4.66 7.77; Si 1.34 -2.10 8.74; Mo 2.05 -1.21 -8.86; Si -3.69 -3.28 7.78; Si 1.32 0.44 9.16; Si 4.21 -2.35 -7.97; Si 4.18 0.18 -8.39; Si -0.83 4.15 -8.39; Si 5.62 -1.84 7.31; Mo -2.96 -4.93 -7.48; Si 3.48 1.88 8.74; Si -3.68 1.88 8.73; Si 2.09 1.36 -9.37; Si -0.06 -2.62 -9.37; Mo -0.82 -0.97 9.65; Mo -2.96 2.76 -8.86; Si -0.09 -0.09 -9.82; Si -0.82 -3.53 9.16; Mo 4.20 2.76 -8.86; Mo 1.33 3.01 9.65; Si -0.81 1.61 10.14; Mo -0.08 2.51 -10.24; Mo -2.23 -1.46 -10.24; Si -5.07 1.36 -9.37; Si 3.47 4.42 9.16; Si 2.06 3.89 -9.82; Si -2.96 -2.36 10.14; Si -2.23 -4.06 -9.82; Si -2.27 1.13 -10.58; Si -2.99 0.17 10.56; Si 4.20 -2.36 10.14; Mo -2.97 -4.94 9.65; Mo 2.04 -1.22 11.04; Si 2.74 -2.85 -10.58; Si 4.17 0.17 10.56; Si -0.84 4.14 10.56; Mo 4.93 -1.46 -10.24; Si 4.89 1.13 -10.58; Mo -2.97 2.75 11.04; Si 2.08 1.35 11.54; Si -0.06 -2.62 11.54; Si 0.89 0.84 -11.81; Mo 0.70 -1.65 -11.81; Si -0.09 -0.09 11.99; Mo 4.19 2.75 11.04; Si 3.09 -0.44 -11.81; Si -1.26 -3.13 -11.81; Mo 2.85 2.32 -11.81; Si -1.92 3.53 -11.81; Si -4.06 -0.44 -11.81; Mo -0.08 2.51 12.42; Si -5.08 1.35 11.54; Mo -2.23 -1.46 12.42; Si 2.06 3.89 11.99; Mo -4.31 2.32 -11.81; Si -2.23 -4.06 11.99; Si -2.27 1.13 12.76; Si 3.04 4.82 -11.81; Si 2.74 -2.85 12.76; Mo 4.93 -1.46 12.42; Si 4.89 1.13 12.76"}, "run_times": ["relaxations with the learned potential PET-MAD, which propose the guest's sites, 3 runs (81 to 162 atoms): 37 to 275 s each on 16 vCPUs (AMD EPYC, Intel Xeon).", "r²SCAN relaxation, 13 runs (81 to 162 atoms): 62 to 828 s each on 8 vCPUs (AMD EPYC, Intel Xeon).", "r²SCAN single point, with a search for lower electronic states, in the DFT code, 4 runs (81 atoms): 231 to 327 s each on 8 vCPUs (AMD EPYC).", "PBEsol stresses of the perfect crystal, for its lattice, in the DFT code (3 atoms): 20 s on 16 vCPUs (AMD EPYC).", "PBEsol single point, with a search for lower electronic states, in the DFT code, 4 runs (81 atoms): 78 to 168 s each on 8 vCPUs (AMD EPYC, Intel Xeon).", "RPBE stresses of the perfect crystal, for its lattice, in the DFT code (3 atoms): 19 s on 16 vCPUs (AMD EPYC).", "RPBE single point, with a search for lower electronic states, in the DFT code, 4 runs (81 atoms): 99 to 144 s each on 8 vCPUs (AMD EPYC).", "r²SCAN single point, with a search for lower electronic states, in the DFT code, 5 runs (162 atoms): 27 to 74 s each on one H200.", "r²SCAN single point, with a search for lower electronic states, in the DFT code, 3 runs (162 to 432 atoms): 39 to 69 s each on one H100.", "PBEsol single point, with a search for lower electronic states, in the DFT code, 4 runs (162 atoms): 14 to 30 s each on one H200.", "RPBE single point, with a search for lower electronic states, in the DFT code, 3 runs (162 atoms): 19 to 25 s each on one H200.", "RPBE single point, with a search for lower electronic states, in the DFT code, 3 runs (162 to 432 atoms): 17 to 32 s each on one H100.", "rev-vdW-DF2 stresses of the perfect crystal, for its lattice, in the DFT code (3 atoms): 36 s on 16 vCPUs (Intel Xeon).", "rev-vdW-DF2 single point, with a search for lower electronic states, in the DFT code, 2 runs (81 atoms): 112 to 207 s each on 8 vCPUs (AMD EPYC, Intel Xeon).", "r²SCAN relaxation (432 atoms): 30 s on one H100.", "PBEsol single point, with a search for lower electronic states, in the DFT code, 2 runs (432 atoms): 21 to 35 s each on one H100.", "rev-vdW-DF2 single point, with a search for lower electronic states, in the DFT code, 2 runs (432 atoms): 21 to 34 s each on one H100."]}